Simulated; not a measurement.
{"formula": "Ca3VN3", "space_group": "Cmcm", "property": "point defect", "of": {"defect": "Si on N's site", "site": ["N", "8g", 0.1928, 0.6241, 0.25]}, "method": {"name": "r²SCAN supercell at one k-point, searched from several starting structures in PBEsol, corrected for its size, and set against HSE06's band edges", "program": "VASP 6.6.1, with our DFT code for the band edges and the permittivity, and pydefect 0.10.1 for the correction", "known_error": "Twenty-four acceptors' levels were 0.26 eV from measured ones on average, and mostly too deep; formation energies were 0.5 eV off for Schottky and Frenkel pairs, nearly all in halides, and a like calculation of neutral oxygen vacancies was 0.8 eV off."}, "notes": ["N₂ is taken as no richer than at 1000 K and 1 bar, and all else is at 0 K."], "caution": "Some of these results are doubtful; see the notes after them.", "values": {"host_band_gap_eV": 1.88, "stable_charges": [1, 0, -1], "transition_levels": [{"charges": "+1/0", "above_valence_band_eV": 0.33, "below_conduction_band_eV": 1.55}, {"charges": "0/-1", "above_valence_band_eV": 1.04, "below_conduction_band_eV": 0.84}], "formation_energy_with_fermi_level_at_valence_band_top_eV": {"+1": 2.78, "0": 3.11, "-1": 4.15}, "formation_energy_with_fermi_level_in_mid_gap_eV": 3.11, "growth_for_these_energies": {"favours_the_defect": "most", "chemical_potentials_from_elements_at_0_K_eV": {"Si": -0.9, "N": -2.42}, "in_equilibrium_with": ["solid Ca₂Si from the Materials Project", "solid Ca₂VN₃ from the Materials Project", "solid V₁₀Si₆N (structure by analogy)"]}, "unpaired_electrons": {"+1": 2, "0": 1, "-1": 0}, "capture_of_a_carrier": {"charge_before": -1, "captures": "hole", "zero_phonon_line_eV": 1.04, "relaxation_energy_eV": 0.27, "mean_phonon_energy_meV": 60, "huang_rhys_factor": 4.5, "classical_barrier_to_nonradiative_capture_eV": 0.54, "emission_peak_if_radiative_eV": 0.77, "emission_width_at_300_K_eV": 0.33}}, "structure": {"cell": {"a": 8.49, "b": 10.329, "c": 5.053}, "sites": [["Ca", "4c", 0, 0.1083, 0.25], ["Ca", "8g", 0.2138, 0.3848, 0.25], ["V", "4c", 0, 0.6973, 0.25], ["N", "4c", 0, 0.8728, 0.25], ["N", "8g", 0.1928, 0.6241, 0.25]], "relaxed_in": "r²SCAN", "starting_structure": "a measured one from the Crystallography Open Database"}, "ground_state": {"method": "r²SCAN", "program": "our DFT code", "energy_above_hull_meV_per_atom": 0, "magnetic_order": "none"}, "notes_on_the_results": {"notes": ["Charges from +1 to −1 were calculated, in a supercell of 56 atoms whose images lie 9.9 Å apart. There, at one mean-value k-point, away from Γ, VASP relaxed ten defect structures with PBEsol, and then, with r²SCAN, the best at each charge that the defect held. A relaxation stops, often at its first step in the second functional, once it is predicted to gain under 4 meV more in the first or 8 meV in the second, and that gain is counted. One that runs out of steps may have up to 50 meV left. The size correction (after Kumagai and Oba) uses a static permittivity of 14 to 20 by axis. Of two sites it is on the one that is lowest at a charge of −1, by 0.91 eV in PBEsol. Its other charges were started only there, and on another site its levels may differ.", "Aligned by the mean electrostatic potential, HSE06's valence-band top lies 0.51 eV below r²SCAN's, and its conduction-band bottom 0.31 eV above r²SCAN's, whose gap is 1.06 eV with the supercell's settings. Unless it is said below, a deep level stays put while those edges move, so its depth changes by that edge's shift.", "At a charge of −1, it has 1 V at 2.18 Å, where N had 1 V at 1.80 Å. At a charge of 0, with one unpaired electron and 79% of the atoms' spin on one V, it has 1 V at 2.17 Å, where N had 1 V at 1.80 Å. At a charge of +1, with two unpaired electrons and 47% of the atoms' spin on one V, it has 1 V at 2.20 Å, where N had 1 V at 1.80 Å.", "At a charge of −1 the defect can capture a hole from the valence-band top, which frees 1.04 eV. The atoms then move, by 0.8 amu^½ Å in mass-weighted distance, and give 0.27 eV to phonons, so the emission peaks at 0.77 eV. Of that relaxation, 0.16 eV is the correction for the cell's size, mostly for the ions' polarisation beyond it. The motion and its forces are only those within the cell. By the forces that set off that motion, the phonons' mean energy is 60 meV, and so the Huang–Rhys factor is 4.5. That makes the band 0.30 eV wide at half its height in the cold, and 0.33 eV at 300 K. The two states' parabolas cross 0.54 eV up, which is the classical barrier to capture without light. Any error in HSE06's gap passes into these energies. Stiff modes rule the phonons' mean energy, so the Huang–Rhys factor is a lower bound. In our tests in GaN, this method's emission peaks were 0.15 to 0.9 eV too low.", "The level (+1/0) lies inside r²SCAN's own valence band, and would leave the gap if it moved with that edge to HSE06's. Each charge's spin was chosen at a k-point that splits degenerate levels, and in PBEsol unless another came close there, so a higher one may be the true one. Only the nearest neighbours are listed, so longer bonds may be left out.", "The remaining notes are on the crystal's structure and ground state.", "At its size, the gap in r²SCAN is typically 20 to 40% too narrow, by our tests, and can be under half the real one."]}, "run_times": {"this_property": ["Our DFT code, r²SCAN single point (14 atoms, 48 k-points): 7 s on 4 vCPUs (AMD EPYC).", "Our DFT code, HSE06 single point with band energies (14 atoms, 64 k-points, bands at 2 k-points): 77 s on 16 vCPUs (AMD EPYC).", "Our DFT code, r²SCAN single point with band energies (14 atoms, 90 k-points, bands at 4 k-points): 14 s on 4 vCPUs (AMD EPYC).", "Our DFT code, r²SCAN DFPT Γ-point phonons, permittivity and Born charges with their ground state (14 atoms, 90 k-points, 432-point k-mesh for the density and further k-points of its own for the field's response): 1.8 min on 16 vCPUs (AMD EPYC).", "pydefect, finite-size charge corrections, 11 runs: 2 to 3 s each on 4 vCPUs, summing to 23 s.", "Its runs, timed or not, include those on the perfect crystal, and any on an element, but not those behind its hull of competing phases."]}}